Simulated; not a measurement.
{"series": "the reactions of one O vacancy (at O122, a vacancy of O) in a stack of amorphous Al₂O₃ on amorphous In₃GaZn₂O₈, by the reagent", "what_changes": "the reagent", "about": "These values are gathered from the members' own records, and the series may have further members that aren't given here. A pair of members is compared in the methods that have both. The methods disagree on it if two put it in opposite orders, each by more than any stated margin, and it's otherwise too close to tell if one is within that margin. Signs are counted likewise. A percentage is null where the mean size is within the margin. Agreement between methods doesn't show that they're right.", "quantities": [{"quantity": "the barrier from the start, in eV", "methods_and_checks": ["Plane-wave PAW DFT, with waves that fade out about a cutoff of 510 eV and end at 561, the one k-point (¼, ¼, ¼) and 0.01 eV of Gaussian smearing. A learned potential proposed each route, and r²SCAN and HSE06 each relaxed its ends and its elastic band, unless a member's note says otherwise. The other hybrids are single points on HSE06's path, and the other functionals on r²SCAN's. Each member has its own lowest route, so the partner atoms can differ, as well as what the series changes. A route has a start and an end. Each is this route's own local minimum, with the reactants or the products side by side, and their lowest form can lie well under it. Against 10 measured activation energies of H₂'s reaction with dangling bonds and of the H's loss, with zero-point terms, HSE06 was 0.35 eV off on average (16% of their size). That missed our marks, but beat predicting no change between like cases. The others' mean misses were: HISS 0.36 eV (17%), r²SCAN 0.39 eV (18%). At the Si and Ge of a channel, its barriers counted from H₂ in the gas were on average 0.33 eV too low (21%), and its energies to free an H atom 0.48 eV too high (18%). Some of the measured barriers count from H₂ dissolved in the oxide, which could move that first error by 0.1 eV (6%) either way. Those are all in Si, SiGe, SiC or SiO₂, and no other material's, passivant's or step's energy was checked."], "members": [{"member": "H that leaves", "note": "The step is H in the O vacancy → the vacancy + H on a nearby anion, in a cell of charge +1. In HSE06 and r²SCAN the program warned that an end may lie above its minimum, which would make the barrier from it too low. In HSE06 the path passes a well of at least 0.50 eV, so it is more than one step, and only one of its tops was climbed. In HSE06 the path dips at least 0.13 eV under its start on that side of the top, so the barrier from that dip is higher. In r²SCAN the path passes a well of at least 0.42 eV, so it is more than one step, and only one of its tops was climbed. In r²SCAN the path dips at least 0.07 eV under its start on that side of the top, so the barrier from that dip is higher. In r²SCAN another route's start, with the reactants placed otherwise, lies 0.31 eV under this one's, so the barrier from there is that much higher. In r²SCAN another route's end, with the products placed otherwise, lies 1.38 eV under this one's, so the barrier from there is that much higher.", "HSE06": 2.74, "HISS": 3.25, "r²SCAN": 2.49}, {"member": "a proton that strips its H", "note": "The step is H in the O vacancy + H on a nearby anion → the vacancy + H₂, in a cell of charge +2. In r²SCAN another route's start, with the reactants placed otherwise, lies 0.43 eV under this one's, so the barrier from there is that much higher.", "HSE06": 0.93, "HISS": 1.0, "r²SCAN": 0.82}], "agreement": {"margin": 0.05, "all methods": {"on_each_member's_sign": {"agree": 2, "disagree": 0}, "on_each_pair's_order": {"agree": 1, "disagree": 0}}, "HISS against HSE06": {"on_each_member's_sign": {"agree": 2, "disagree": 0}, "on_each_pair's_order": {"agree": 1, "disagree": 0}, "mean_difference": 0.29, "mean_absolute_difference_as_percent_of_the_mean_size": 15.8, "mean_absolute_difference_in_changes_between_members_as_percent_of_their_mean_size": 24.3}, "r²SCAN against HSE06": {"on_each_member's_sign": {"agree": 2, "disagree": 0}, "on_each_pair's_order": {"agree": 1, "disagree": 0}, "mean_difference": -0.18, "mean_absolute_difference_as_percent_of_the_mean_size": 9.8, "mean_absolute_difference_in_changes_between_members_as_percent_of_their_mean_size": 7.7}}}, {"quantity": "the reverse barrier, in eV", "methods_and_checks": [{"for": ["H that leaves", "a proton that strips its H"], "about": "Plane-wave PAW DFT, with waves that fade out about a cutoff of 510 eV and end at 561, the one k-point (¼, ¼, ¼) and 0.01 eV of Gaussian smearing. A learned potential proposed each route, and r²SCAN and HSE06 each relaxed its ends and its elastic band, unless a member's note says otherwise. The other hybrids are single points on HSE06's path, and the other functionals on r²SCAN's. Each member has its own lowest route, so the partner atoms can differ, as well as what the series changes. A route has a start and an end. Each is this route's own local minimum, with the reactants or the products side by side, and their lowest form can lie well under it. Against 10 measured activation energies of H₂'s reaction with dangling bonds and of the H's loss, with zero-point terms, HSE06 was 0.35 eV off on average (16% of their size). That missed our marks, but beat predicting no change between like cases. The others' mean misses were: HISS 0.36 eV (17%), r²SCAN 0.39 eV (18%). At the Si and Ge of a channel, its barriers counted from H₂ in the gas were on average 0.33 eV too low (21%), and its energies to free an H atom 0.48 eV too high (18%). Some of the measured barriers count from H₂ dissolved in the oxide, which could move that first error by 0.1 eV (6%) either way. Those are all in Si, SiGe, SiC or SiO₂, and no other material's, passivant's or step's energy was checked."}, {"for": ["H₂"], "about": "Plane-wave PAW DFT, with waves that fade out about a cutoff of 510 eV and end at 561, the one k-point (¼, ¼, ¼) and 0.01 eV of Gaussian smearing. A learned potential proposed each route, and r²SCAN and HSE06 each relaxed its ends and its elastic band, unless a member's note says otherwise. The other hybrids are single points on HSE06's path, and the other functionals on r²SCAN's. Each member has its own lowest route, so the partner atoms can differ, as well as what the series changes. A route has a start and an end. Each is this route's own local minimum, with the reactants or the products side by side, and their lowest form can lie well under it. A site alone was relaxed once from the clean stack's structure, with no search for lower forms. Against 10 measured activation energies of H₂'s reaction with dangling bonds and of the H's loss, with zero-point terms, HSE06 was 0.35 eV off on average (16% of their size). That missed our marks, but beat predicting no change between like cases. The others' mean misses were: HISS 0.36 eV (17%), r²SCAN 0.39 eV (18%). At the Si and Ge of a channel, its barriers counted from H₂ in the gas were on average 0.33 eV too low (21%), and its energies to free an H atom 0.48 eV too high (18%). Some of the measured barriers count from H₂ dissolved in the oxide, which could move that first error by 0.1 eV (6%) either way. Those are all in Si, SiGe, SiC or SiO₂, and no other material's, passivant's or step's energy was checked."}], "members": [{"member": "H that leaves", "note": "The step is H in the O vacancy → the vacancy + H on a nearby anion, in a cell of charge +1. In HSE06 and r²SCAN the program warned that an end may lie above its minimum, which would make the barrier from it too low. In HSE06 the path passes a well of at least 0.50 eV, so it is more than one step, and only one of its tops was climbed. In HSE06 the path dips at least 0.13 eV under its start on that side of the top, so the barrier from that dip is higher. In r²SCAN the path passes a well of at least 0.42 eV, so it is more than one step, and only one of its tops was climbed. In r²SCAN the path dips at least 0.07 eV under its start on that side of the top, so the barrier from that dip is higher. In r²SCAN another route's start, with the reactants placed otherwise, lies 0.31 eV under this one's, so the barrier from there is that much higher. In r²SCAN another route's end, with the products placed otherwise, lies 1.38 eV under this one's, so the barrier from there is that much higher.", "HSE06": 2.51, "HISS": 2.76, "r²SCAN": 2.22}, {"member": "H₂", "note": "The step is the O vacancy + H₂ → 2 H on its cations. In HSE06 and r²SCAN an atom over 5 Å away moves by over 0.4 Å between the ends, so the energies may include a change in the stack itself. The two paths differ in whether O134–Al171, Al159–O249 and Al170–O222 change, so some of the functionals' spread may come from that.", "HSE06": 0.3, "HISS": 0.44, "r²SCAN": 0.28, "r²SCAN+rVV10": 0.28, "RPBE": 0.29}, {"member": "a proton that strips its H", "note": "The step is H in the O vacancy + H on a nearby anion → the vacancy + H₂, in a cell of charge +2. In r²SCAN another route's start, with the reactants placed otherwise, lies 0.43 eV under this one's, so the barrier from there is that much higher.", "HSE06": 0.19, "HISS": 0.25, "r²SCAN": 0.14}], "agreement": {"margin": 0.05, "all methods": {"on_each_member's_sign": {"agree": 3, "disagree": 0}, "on_each_pair's_order": {"agree": 3, "disagree": 0}}, "HISS against HSE06": {"on_each_member's_sign": {"agree": 3, "disagree": 0}, "on_each_pair's_order": {"agree": 3, "disagree": 0}, "mean_difference": 0.15, "mean_absolute_difference_as_percent_of_the_mean_size": 15.0, "mean_absolute_difference_in_changes_between_members_as_percent_of_their_mean_size": 8.2}, "r²SCAN against HSE06": {"on_each_member's_sign": {"agree": 3, "disagree": 0}, "on_each_pair's_order": {"agree": 3, "disagree": 0}, "mean_difference": -0.12, "mean_absolute_difference_as_percent_of_the_mean_size": 12.0, "mean_absolute_difference_in_changes_between_members_as_percent_of_their_mean_size": 11.6}}}, {"quantity": "the reaction energy, in eV", "methods_and_checks": ["Plane-wave PAW DFT, with waves that fade out about a cutoff of 510 eV and end at 561, the one k-point (¼, ¼, ¼) and 0.01 eV of Gaussian smearing. A learned potential proposed each route, and r²SCAN and HSE06 each relaxed its ends and its elastic band, unless a member's note says otherwise. The other hybrids are single points on HSE06's path, and the other functionals on r²SCAN's. Each member has its own lowest route, so the partner atoms can differ, as well as what the series changes. A route has a start and an end. Each is this route's own local minimum, with the reactants or the products side by side, and their lowest form can lie well under it. Against 10 measured activation energies of H₂'s reaction with dangling bonds and of the H's loss, with zero-point terms, HSE06 was 0.35 eV off on average (16% of their size). That missed our marks, but beat predicting no change between like cases. The others' mean misses were: HISS 0.36 eV (17%), r²SCAN 0.39 eV (18%). At the Si and Ge of a channel, its barriers counted from H₂ in the gas were on average 0.33 eV too low (21%), and its energies to free an H atom 0.48 eV too high (18%). Some of the measured barriers count from H₂ dissolved in the oxide, which could move that first error by 0.1 eV (6%) either way. Those are all in Si, SiGe, SiC or SiO₂, and no other material's, passivant's or step's energy was checked."], "members": [{"member": "H that leaves", "note": "The step is H in the O vacancy → the vacancy + H on a nearby anion, in a cell of charge +1. In HSE06 and r²SCAN the program warned that an end may lie above its minimum, which would make the barrier from it too low. In HSE06 the path passes a well of at least 0.50 eV, so it is more than one step, and only one of its tops was climbed. In HSE06 the path dips at least 0.13 eV under its start on that side of the top, so the barrier from that dip is higher. In r²SCAN the path passes a well of at least 0.42 eV, so it is more than one step, and only one of its tops was climbed. In r²SCAN the path dips at least 0.07 eV under its start on that side of the top, so the barrier from that dip is higher. In r²SCAN another route's start, with the reactants placed otherwise, lies 0.31 eV under this one's, so the barrier from there is that much higher. In r²SCAN another route's end, with the products placed otherwise, lies 1.38 eV under this one's, so the barrier from there is that much higher.", "HSE06": 0.23, "HISS": 0.49, "r²SCAN": 0.27}, {"member": "a proton that strips its H", "note": "The step is H in the O vacancy + H on a nearby anion → the vacancy + H₂, in a cell of charge +2. In r²SCAN another route's start, with the reactants placed otherwise, lies 0.43 eV under this one's, so the barrier from there is that much higher.", "HSE06": 0.74, "HISS": 0.75, "r²SCAN": 0.68}], "agreement": {"margin": 0.05, "all methods": {"on_each_member's_sign": {"agree": 2, "disagree": 0}, "on_each_pair's_order": {"agree": 1, "disagree": 0}}, "HISS against HSE06": {"on_each_member's_sign": {"agree": 2, "disagree": 0}, "on_each_pair's_order": {"agree": 1, "disagree": 0}, "mean_difference": 0.135, "mean_absolute_difference_as_percent_of_the_mean_size": 27.8, "mean_absolute_difference_in_changes_between_members_as_percent_of_their_mean_size": 49.0}, "r²SCAN against HSE06": {"on_each_member's_sign": {"agree": 2, "disagree": 0}, "on_each_pair's_order": {"agree": 1, "disagree": 0}, "mean_difference": -0.01, "mean_absolute_difference_as_percent_of_the_mean_size": 10.3, "mean_absolute_difference_in_changes_between_members_as_percent_of_their_mean_size": 19.6}}}]}